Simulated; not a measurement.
{"material": "amorphous Si₈₈B₁₂ oxynitride with 79% N", "family": "silicate glasses and oxynitrides", "design": {"base": "Si", "second": "B", "second_percent": 12, "third": null, "third_percent": 0, "fourth": null, "fourth_percent": 0, "nitrogen": 79}, "nominal_atomic_percent": {"B": 5.02, "N": 45.96, "O": 12.22, "Si": 36.81}, "method": "One cell of this glass, which learned potentials quenched from the melt and DFT then relaxed. One cell's values scatter about the glass's. Springs kept the hot anions from pairing. So fast a quench leaves more disorder than a real glass has, and the composition may really crystallise or unmix. VASP then calculated the cells in r²SCAN+rVV10 at one k-point, without spin. A cell counts as relaxed if no force is over 0.15 eV/Å. A learned potential proposes how the ions follow a strain or a field, and directions in which it slides are pinned. That can leave one cell's modulus a fifth too high. The moduli are Voigt's averages, an upper bound. Neighbours are counted within 1.32 times the cation's usual distance to its three nearest anions, and their means are over the cations. The mean bond length averages each kind of bond's median. The formation energy is from the elements' crystals and molecules, whose runs had their own cutoff and k-meshes, with no correction. The electrons' responses are plain r²SCAN's. The spectrum is of independent electrons on a finer mesh, with the empty bands raised by HSE06's shift. Tauc's line is fitted where α is 30,000 to 200,000 per cm, and no gap is given where it ends well below the cells' lowest transitions. The index is at 633 nm, from ε∞ in a finite field, with that spectrum's dispersion.", "check_against_measurements": {"summary": "Against measurements on dense films and bulk glasses of oxides and oxynitrides, this method's mean error, and its root-mean-square error in a change, were: density 1% low and 5% (45 cases); Young's modulus 18% low and 21% (29 cases); index 1% high and 3% (34 cases); dielectric constant κ 3% low and 37% (76 cases); Tauc gap 13% low and 23% (31 cases, and 1 with no value). Over amorphous materials of all sorts, they were 1% high and 2% for 50 bond lengths, and 1% high and 13% for 53 coordination numbers. No formation energy or thermal conductivity was compared.", "properties": {"density": {"bar": "met", "least_change_taken_as_resolved": "12%"}, "Young's modulus": {"bar": "missed, with an error in a change of 21% (23% among films), against a bar of 11% and 64% for predicting no change", "least_change_taken_as_resolved": "26%"}, "refractive index": {"bar": "missed, with an error in a change of 4.1% among films, against a bar of 3.5% and 19% for predicting no change", "least_change_taken_as_resolved": "7%"}, "dielectric constant κ": {"bar": "missed, with an error in a change of 37% (45% among films), against a bar of 15% and 90% for predicting no change", "least_change_taken_as_resolved": "57%"}, "Tauc gap": {"bar": "missed, with an error in a change of 23%, against a bar of 9% and 39% for predicting no change", "least_change_taken_as_resolved": "26%"}, "mean bond length": {"bar": "missed, with an error in a change of 2.7% among films, against a bar of 2% and 22% for predicting no change", "least_change_taken_as_resolved": "4%"}, "mean coordination number": {"bar": "missed, with an error in a change of 13% (15% among films), against a bar of 10% and 69% for predicting no change", "least_change_taken_as_resolved": "17%"}}}, "atoms_in_the_cell": {"B": 5, "N": 45, "O": 12, "Si": 36}, "density_g_per_cm3": 2.993, "youngs_modulus_gpa": 251.311, "mean_coordination": 3.927, "mean_bond_length_angstrom": 1.699, "formation_energy_ev_per_atom": -1.4, "bulk_modulus_gpa": 172.004, "shear_modulus_gpa": 100.006, "failures": [], "structure_from_the_learned_potential": {"cubic_cell_side_angstrom": 10.158, "positions_angstrom": {"B": [[4.705, 5.637, 3.628], [9.844, 3.119, 9.084], [5.817, 4.205, 2.582], [8.967, 6.438, 6.901], [4.604, 7.253, 0.372]], "N": [[6.632, 4.218, 6.504], [9.316, 8.717, 2.121], [5.877, 3.807, 8.996], [8.393, 5.867, 8.24], [5.196, 1.026, 2.445], [1.788, 9.028, 6.224], [9.782, 2.116, 0.039], [7.288, 1.039, 8.458], [6.951, 2.313, 0.757], [7.661, 6.769, 0.894], [2.187, 1.97, 9.962], [3.299, 7.372, 9.926], [1.513, 6.535, 7.993], [3.284, 0.057, 4.171], [9.589, 7.715, 6.922], [7.814, 2.009, 5.729], [1.19, 1.084, 2.444], [6.403, 3.24, 3.463], [0.565, 4.26, 9.263], [5.452, 6.172, 9.961], [9.707, 6.197, 3.093], [4.703, 1.499, 8.609], [9.13, 5.319, 5.981], [7.324, 0.388, 3.533], [2.592, 1.325, 7.131], [3.265, 9.695, 1.39], [0.953, 9.554, 0.239], [3.258, 4.65, 9.52], [8.976, 3.07, 7.924], [10.15, 6.838, 0.258], [3.694, 7.548, 5.061], [3.084, 2.76, 3.604], [4.28, 5.812, 7.43], [9.749, 0.375, 6.982], [9.351, 8.808, 4.535], [5.194, 8.013, 1.462], [1.715, 8.204, 3.137], [6.63, 8.267, 8.55], [7.361, 9.536, 6.171], [5.367, 1.625, 5.242], [1.239, 6.414, 5.097], [3.323, 5.673, 3.117], [5.914, 5.64, 2.842], [4.681, 9.653, 6.603], [4.728, 3.896, 1.582]], "O": [[6.013, 10.09, 0.274], [4.862, 5.261, 4.937], [8.578, 2.217, 2.53], [8.864, 4.435, 1.11], [7.051, 7.943, 3.315], [3.026, 9.673, 8.895], [8.599, 9.28, 9.831], [4.236, 3.192, 6.733], [0.552, 3.77, 4.067], [6.103, 7.27, 6.168], [1.879, 3.979, 1.531], [0.997, 1.408, 5.044]], "Si": [[4.702, 6.51, 5.948], [4.959, 9.768, 1.503], [6.554, 3.084, 5.199], [1.115, 7.457, 6.546], [4.365, 1.485, 6.846], [8.577, 2.821, 1.055], [8.167, 9.131, 3.31], [7.02, 6.761, 9.412], [6.456, 7.064, 2.103], [3.418, 9.162, 5.567], [6.079, 8.703, 6.944], [8.211, 4.405, 7.162], [7.152, 9.719, 9.326], [6.87, 1.762, 2.47], [3.217, 4.06, 2.462], [3.065, 1.123, 8.782], [0.93, 1.131, 0.698], [1.243, 0.556, 6.411], [1.358, 2.311, 3.767], [0.051, 7.893, 3.357], [9.765, 8.577, 0.515], [0.204, 5.925, 8.993], [2.504, 6.907, 3.998], [2.271, 9.84, 2.797], [4.239, 1.449, 3.796], [5.168, 4.257, 7.467], [9.121, 5.992, 1.449], [6.928, 0.659, 5.137], [0.039, 5.269, 4.527], [1.989, 3.685, 10.073], [8.47, 1.538, 7.285], [4.876, 4.572, 0.01], [6.159, 2.094, 9.347], [9.04, 9.15, 6.164], [2.552, 8.919, 0.055], [3.097, 6.149, 8.658]]}}, "structure_relaxed_by_dft": {"cubic_cell_side_angstrom": 10.155, "positions_angstrom": {"B": [[4.709, 5.648, 3.63], [9.843, 3.123, 9.082], [5.824, 4.201, 2.564], [8.967, 6.443, 6.888], [4.595, 7.258, 0.378]], "N": [[6.636, 4.226, 6.503], [9.315, 8.712, 2.127], [5.871, 3.804, 8.994], [8.409, 5.867, 8.239], [5.192, 1.022, 2.445], [1.795, 9.022, 6.211], [9.776, 2.123, 0.049], [7.291, 1.039, 8.459], [6.949, 2.319, 0.767], [7.656, 6.751, 0.901], [2.178, 1.97, 9.949], [3.289, 7.368, 9.928], [1.508, 6.528, 7.989], [3.282, 0.057, 4.163], [9.589, 7.715, 6.926], [7.806, 2.008, 5.732], [1.193, 1.08, 2.438], [6.391, 3.239, 3.465], [0.559, 4.263, 9.261], [5.436, 6.176, 9.949], [9.71, 6.19, 3.091], [4.709, 1.496, 8.595], [9.135, 5.321, 5.976], [7.31, 0.382, 3.536], [2.594, 1.325, 7.122], [3.263, 9.692, 1.385], [0.948, 9.545, 0.238], [3.247, 4.647, 9.514], [8.975, 3.071, 7.926], [10.144, 6.835, 0.265], [3.701, 7.545, 5.044], [3.078, 2.759, 3.601], [4.27, 5.81, 7.422], [9.754, 0.38, 6.985], [9.352, 8.81, 4.537], [5.201, 8.015, 1.46], [1.715, 8.194, 3.13], [6.623, 8.261, 8.546], [7.368, 9.533, 6.181], [5.361, 1.627, 5.24], [1.237, 6.412, 5.092], [3.329, 5.672, 3.113], [5.92, 5.633, 2.842], [4.692, 9.655, 6.574], [4.723, 3.891, 1.577]], "O": [[6.018, 10.104, 0.278], [4.855, 5.258, 4.934], [8.578, 2.205, 2.547], [8.86, 4.424, 1.12], [7.054, 7.939, 3.325], [3.022, 9.673, 8.89], [8.585, 9.272, 9.842], [4.242, 3.198, 6.728], [0.559, 3.768, 4.06], [6.102, 7.261, 6.163], [1.87, 3.968, 1.533], [0.996, 1.404, 5.038]], "Si": [[4.698, 6.505, 5.944], [4.956, 9.766, 1.502], [6.549, 3.091, 5.199], [1.122, 7.451, 6.543], [4.359, 1.492, 6.833], [8.577, 2.811, 1.07], [8.168, 9.13, 3.316], [7.01, 6.758, 9.424], [6.456, 7.057, 2.114], [3.422, 9.159, 5.548], [6.08, 8.697, 6.934], [8.22, 4.405, 7.156], [7.146, 9.713, 9.317], [6.862, 1.763, 2.477], [3.213, 4.06, 2.458], [3.07, 1.128, 8.778], [0.922, 1.129, 0.694], [1.245, 0.551, 6.404], [1.353, 2.305, 3.757], [0.05, 7.886, 3.364], [9.758, 8.566, 0.52], [0.195, 5.925, 8.991], [2.502, 6.9, 3.993], [2.268, 9.83, 2.79], [4.233, 1.451, 3.792], [5.171, 4.267, 7.464], [9.118, 5.984, 1.452], [6.927, 0.65, 5.141], [0.039, 5.266, 4.522], [1.979, 3.687, 10.067], [8.47, 1.541, 7.283], [4.865, 4.574, 0.008], [6.162, 2.094, 9.348], [9.047, 9.146, 6.168], [2.548, 8.915, 0.052], [3.092, 6.145, 8.657]]}}, "run_times": ["melt and quench on the learned potential PET-MAD-S 1.6 (with VASP's single points, to correct its pressure), 6 runs (98 atoms): 4,771 to 10,368 s each on 4 vCPUs (AMD EPYC, Intel Xeon).", "r²SCAN+rVV10 relaxation in VASP, 6 runs (98 atoms): 170 to 352 s each on 16 vCPUs (AMD EPYC, Intel Xeon).", "r²SCAN response to a field in VASP, 4 runs (98 atoms): 615 to 1,773 s each on 16 vCPUs (AMD EPYC, Intel Xeon).", "r²SCAN+rVV10 force constants in VASP, 4 runs (98 atoms): 385 to 638 s each on 16 vCPUs (AMD EPYC, Intel Xeon).", "r²SCAN+rVV10 elastic constants in VASP, 6 runs (98 atoms): 385 to 1,009 s each on 16 vCPUs (AMD EPYC, Intel Xeon).", "HSE06 levels in VASP, 4 runs (98 atoms): 88 to 160 s each on 16 vCPUs (AMD EPYC).", "r²SCAN optical spectrum in VASP, 4 runs (98 atoms): 206 to 842 s each on 16 vCPUs (AMD EPYC, Intel Xeon)."]}